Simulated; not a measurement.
{"material": "amorphous Si₃N₄ on Si", "family": "amorphous insulators on silicon, germanium and other cubic channels", "design": {"channel": "Si", "host": "Si", "guest": null, "share": 0.2, "nitrogen": 1}, "what": "one periodic stack of amorphous Si₃N₄ and Si(001), with two interfaces", "formula": "N100Si155", "method": "A stack is periodic, with two abrupt interfaces on Si(001), and has no native oxide, interlayer, hydrogen or fixed charge. The insulator has just enough extra anions to take the electrons of the faces' cut bonds. The insulator was melted and quenched between the faces by the learned potential PET-MAD, with every mass set to 25 u, under restraints that keep the channel whole, its back bonds free of anions, the anions apart and the film unpolarised. Then r²SCAN relaxed it for up to about eight steps at one k-point, with the channel's inner planes held, and lined up the two sides by the potentials at their atoms. The insulator's edges are medians over 4 cells of the glass alone, which PET-MAD quenched and r²SCAN relaxed. They are from PBE0 with 1/ε∞ of exact exchange, in one snapshot of PET-MAD's zero-point and 300 K vibrations. The channel's edges are HSE06's at r²SCAN's lattice, with the valence edge raised as spin–orbit coupling raises r²SCAN's. The code is our DFT code, but for the channel's lattice and spin–orbit shift and the glass's ε∞, which are VASP's.", "check_against_measurements": {"summary": "This method failed its check, against internal photoemission from one group on 12 channels and photoemission from seven groups on silicon. Between channels, a change in the insulator's conduction edge over the channel's valence edge was 0.68 eV off (root mean square), where 0.5 was allowed and predicting no change gives 0.70. A change of insulator was 0.69 eV off for electrons, against 0.64, and 0.87 for holes, against 0.92. Without silica, both were about twice as far off as predicting no change. Against internal photoemission, the conduction edges of insulators other than silica lay 0.5 eV too low on silicon, on average, and 0.5 eV too high on germanium. Barriers for holes were 0.7 eV too high on average, and Al₂O₃'s and HfO₂'s on silicon 0.9 to 2.3 eV too high. Nine of the alloy channels weren't compared, SiGe among them. The channel's gap, which the barrier for electrons subtracts, is unchecked, as are the density, the permittivity and the bonds.", "properties": {}}, "caveats": ["The potential feels no long-range field, and it sets where the ions near the interface end up, and so the interface's dipole. Melting eight pairs again in r²SCAN moved their mean barriers by up to 0.7 eV, and the standard errors leave that out.", "A stack has a gap if r²SCAN gives it over 0.3 eV at its one k-point. The others are averaged in, and the mean is unsound if they are the majority.", "By our own rule, a cell is partly crystallised if its cations' strongest Bragg peak is over half a perfect crystal's. Glassy ones have 0.15 to 0.4 of it, and some lie between.", "The hybrid's gaps of these glasses can miss those of real films by about 2 eV either way. Silica's is 9.9 eV against a measured 8.9 (Afanas'ev and Stesmans, 2000)."], "this_stack": {"electron_barrier_ev": null, "hole_barrier_ev": null, "r2scan_gap_at_one_k_point_ev": 0.072}, "mean_of_all_stacks": {"electron_barrier_ev": null, "hole_barrier_ev": null, "percent_with_a_gap": 20.0}, "partly_crystallised": false, "strongest_bragg_peak_of_the_cations": 0.186, "mean_atom_of_the_channel_faces": {"bonds_to_insulator_anions": 1.875, "bonds_to_insulator_cations": 0.438, "bonds_along_the_face": 0.0, "share_with_under_four_bonds": 0.0}, "largest_force_left_ev_angstrom": 0.068, "quench_ps": 13.8, "structure_from_learned_potential": {"lattice_angstrom": [[10.88, 0.0, 0.0], [0.0, 10.88, 0.0], [0.0, 0.0, 31.788]], "sites_fractional": [["Si", 0.0037, 0.9632, 0.4274], ["Si", 0.2513, 0.2792, 0.4171], ["Si", 0.954, 0.4596, 0.4388], ["Si", 0.259, 0.7497, 0.4352], ["Si", 0.5386, 0.0413, 0.4281], ["Si", 0.7499, 0.2508, 0.422], ["Si", 0.4752, 0.4551, 0.4413], ["Si", 0.7822, 0.7767, 0.4239], ["Si", 0.1073, 0.3961, 0.3824], ["Si", 0.3727, 0.1228, 0.3862], ["Si", 0.1386, 0.8601, 0.3825], ["Si", 0.3863, 0.6184, 0.3949], ["Si", 0.617, 0.3783, 0.3856], ["Si", 0.8894, 0.1195, 0.3864], ["Si", 0.631, 0.8839, 0.3851], ["Si", 0.8734, 0.6126, 0.3869], ["Si", 0.0006, 0.2513, 0.3419], ["Si", 0.251, 0.9987, 0.3421], ["Si", 0.0003, 0.7408, 0.3431], ["Si", 0.2538, 0.5114, 0.3443], ["Si", 0.4971, 0.2484, 0.3426], ["Si", 0.7571, 0.0043, 0.342], ["Si", 0.5001, 0.7504, 0.3462], ["Si", 0.7446, 0.5007, 0.3425], ["Si", 0.125, 0.125, 0.2995], ["Si", 0.375, 0.375, 0.2995], ["Si", 0.125, 0.625, 0.2995], ["Si", 0.375, 0.875, 0.2995], ["Si", 0.625, 0.125, 0.2995], ["Si", 0.875, 0.375, 0.2995], ["Si", 0.625, 0.625, 0.2995], ["Si", 0.875, 0.875, 0.2995], ["Si", 0.0, 0.0, 0.2567], ["Si", 0.25, 0.25, 0.2567], ["Si", 0.0, 0.5, 0.2567], ["Si", 0.25, 0.75, 0.2567], ["Si", 0.5, 0.0, 0.2567], ["Si", 0.75, 0.25, 0.2567], ["Si", 0.5, 0.5, 0.2567], ["Si", 0.75, 0.75, 0.2567], ["Si", 0.125, 0.375, 0.2139], ["Si", 0.375, 0.125, 0.2139], ["Si", 0.125, 0.875, 0.2139], ["Si", 0.375, 0.625, 0.2139], ["Si", 0.625, 0.375, 0.2139], ["Si", 0.875, 0.125, 0.2139], ["Si", 0.625, 0.875, 0.2139], ["Si", 0.875, 0.625, 0.2139], ["Si", 0.0, 0.25, 0.1711], ["Si", 0.25, 0.0, 0.1711], ["Si", 0.0, 0.75, 0.1711], ["Si", 0.25, 0.5, 0.1711], ["Si", 0.5, 0.25, 0.1711], ["Si", 0.75, 0.0, 0.1711], ["Si", 0.5, 0.75, 0.1711], ["Si", 0.75, 0.5, 0.1711], ["Si", 0.125, 0.125, 0.1283], ["Si", 0.375, 0.375, 0.1283], ["Si", 0.125, 0.625, 0.1283], ["Si", 0.375, 0.875, 0.1283], ["Si", 0.625, 0.125, 0.1283], ["Si", 0.875, 0.375, 0.1283], ["Si", 0.625, 0.625, 0.1283], ["Si", 0.875, 0.875, 0.1283], ["Si", 0.9985, 0.0017, 0.0859], ["Si", 0.2428, 0.2585, 0.0874], ["Si", 0.9989, 0.5024, 0.0844], ["Si", 0.2582, 0.7472, 0.0833], ["Si", 0.4968, 0.9982, 0.0829], ["Si", 0.7471, 0.2529, 0.0853], ["Si", 0.5038, 0.4954, 0.0867], ["Si", 0.7445, 0.7531, 0.086], ["Si", 0.1312, 0.3858, 0.0408], ["Si", 0.3602, 0.1309, 0.0462], ["Si", 0.1271, 0.8779, 0.0441], ["Si", 0.3987, 0.6239, 0.0416], ["Si", 0.619, 0.3708, 0.0411], ["Si", 0.8725, 0.1302, 0.0436], ["Si", 0.6219, 0.8669, 0.039], ["Si", 0.8657, 0.6256, 0.0439], ["Si", 0.0142, 0.2426, 0.001], ["Si", 0.2134, 0.0344, 0.0011], ["Si", 0.9813, 0.7709, 0.0051], ["Si", 0.2968, 0.48, 0.9997], ["Si", 0.4775, 0.2498, 0.9997], ["Si", 0.7699, 0.98, 0.0008], ["Si", 0.5386, 0.7141, 0.9874], ["Si", 0.737, 0.5049, 0.998], ["Si", 0.6812, 0.5776, 0.5851], ["N", 0.6769, 0.105, 0.8007], ["N", 0.8997, 0.3373, 0.5447], ["N", 0.3122, 0.99, 0.9639], ["Si", 0.2362, 0.2514, 0.8715], ["N", 0.9647, 0.662, 0.5277], ["N", 0.3415, 0.2255, 0.91], ["N", 0.344, 0.369, 0.452], ["Si", 0.8284, 0.73, 0.5127], ["Si", 0.3001, 0.1176, 0.7915], ["N", 0.7285, 0.0478, 0.6519], ["N", 0.3266, 0.1268, 0.7358], ["Si", 0.4003, 0.0092, 0.7049], ["Si", 0.7289, 0.6371, 0.9156], ["Si", 0.3825, 0.9691, 0.6032], ["Si", 0.5274, 0.3839, 0.5347], ["Si", 0.0633, 0.5837, 0.4941], ["N", 0.6167, 0.3854, 0.8322], ["N", 0.3249, 0.8681, 0.707], ["Si", 0.1374, 0.593, 0.6389], ["N", 0.7968, 0.8875, 0.8152], ["Si", 0.606, 0.9654, 0.6687], ["N", 0.4415, 0.8915, 0.5589], ["Si", 0.0353, 0.5879, 0.7993], ["N", 0.6333, 0.4247, 0.5743], ["N", 0.7204, 0.2875, 0.9205], ["N", 0.2628, 0.2581, 0.8173], ["N", 0.3773, 0.6612, 0.7594], ["N", 0.3845, 0.3623, 0.9788], ["Si", 0.198, 0.2111, 0.716], ["N", 0.9551, 0.0736, 0.811], ["N", 0.2936, 0.8435, 0.6171], ["Si", 0.678, 0.3469, 0.6181], ["Si", 0.1594, 0.344, 0.7909], ["N", 0.2378, 0.4047, 0.885], ["N", 0.5587, 0.0174, 0.7201], ["Si", 0.9413, 0.8206, 0.8163], ["N", 0.3922, 0.9723, 0.8953], ["N", 0.8443, 0.5243, 0.9199], ["N", 0.0133, 0.6077, 0.747], ["N", 0.7215, 0.6389, 0.5402], ["N", 0.1348, 0.2585, 0.4544], ["N", 0.6233, 0.1717, 0.4438], ["N", 0.528, 0.9975, 0.4815], ["Si", 0.5712, 0.0691, 0.8361], ["Si", 0.1641, 0.8547, 0.4939], ["N", 0.0808, 0.2427, 0.6043], ["Si", 0.6084, 0.3112, 0.881], ["N", 0.799, 0.0594, 0.7393], ["N", 0.2174, 0.2594, 0.6649], ["Si", 0.9498, 0.6417, 0.9226], ["N", 0.1493, 0.3358, 0.7414], ["N", 0.3265, 0.1178, 0.5911], ["Si", 0.6568, 0.8202, 0.8149], ["N", 0.5761, 0.4784, 0.7441], ["Si", 0.407, 0.9301, 0.8448], ["Si", 0.227, 0.346, 0.4905], ["Si", 0.0471, 0.0348, 0.8553], ["N", 0.7357, 0.0121, 0.9473], ["N", 0.1944, 0.0188, 0.6546], ["Si", 0.1812, 0.7862, 0.859], ["Si", 0.3506, 0.8633, 0.9324], ["Si", 0.332, 0.6711, 0.8103], ["N", 0.1724, 0.645, 0.8265], ["N", 0.8887, 0.8729, 0.4409], ["N", 0.1724, 0.4769, 0.5164], ["N", 0.5924, 0.1513, 0.88], ["Si", 0.931, 0.2465, 0.5852], ["N", 0.67, 0.6169, 0.8637], ["N", 0.0272, 0.4784, 0.6537], ["Si", 0.6504, 0.3899, 0.7048], ["N", 0.8323, 0.3224, 0.6253], ["Si", 0.0262, 0.1471, 0.9283], ["N", 0.9732, 0.1303, 0.5039], ["N", 0.9527, 0.0209, 0.9056], ["N", 0.1299, 0.8543, 0.5464], ["Si", 0.6482, 0.1208, 0.7479], ["Si", 0.8637, 0.5592, 0.7323], ["N", 0.8911, 0.8867, 0.9843], ["Si", 0.3936, 0.0928, 0.9307], ["N", 0.9099, 0.6668, 0.8224], ["N", 0.3167, 0.8497, 0.4757], ["Si", 0.4549, 0.7281, 0.5614], ["N", 0.8381, 0.7591, 0.9133], ["N", 0.5892, 0.3541, 0.6588], ["N", 0.5034, 0.4202, 0.8999], ["N", 0.0491, 0.8674, 0.8526], ["N", 0.8491, 0.3362, 0.4558], ["N", 0.229, 0.7786, 0.9115], ["N", 0.8701, 0.8733, 0.533], ["N", 0.0723, 0.443, 0.8195], ["N", 0.9482, 0.0602, 0.661], ["Si", 0.5348, 0.5139, 0.8571], ["N", 0.2274, 0.6729, 0.6753], ["Si", 0.8698, 0.032, 0.5295], ["Si", 0.8288, 0.3798, 0.9437], ["Si", 0.6627, 0.3949, 0.7808], ["N", 0.1379, 0.7087, 0.4693], ["N", 0.4931, 0.6646, 0.6949], ["Si", 0.0642, 0.0137, 0.7743], ["N", 0.0824, 0.0923, 0.7288], ["N", 0.7541, 0.1303, 0.5121], ["N", 0.524, 0.1465, 0.961], ["N", 0.3762, 0.3835, 0.5528], ["N", 0.1154, 0.9856, 0.4675], ["N", 0.8621, 0.7034, 0.7016], ["Si", 0.3581, 0.3901, 0.9234], ["Si", 0.5301, 0.6251, 0.7482], ["N", 0.3155, 0.6537, 0.5612], ["N", 0.7826, 0.5911, 0.6276], ["N", 0.6634, 0.2756, 0.7433], ["N", 0.1796, 0.0309, 0.8086], ["Si", 0.3426, 0.7105, 0.7093], ["N", 0.2168, 0.478, 0.6116], ["Si", 0.8607, 0.9936, 0.6208], ["N", 0.5453, 0.6604, 0.6012], ["N", 0.2403, 0.2053, 0.5175], ["Si", 0.81, 0.7409, 0.6508], ["N", 0.4633, 0.9943, 0.6503], ["N", 0.5648, 0.9056, 0.8425], ["Si", 0.8694, 0.2527, 0.5032], ["N", 0.7357, 0.7007, 0.4685], ["N", 0.9539, 0.2819, 0.9516], ["Si", 0.8152, 0.0347, 0.7941], ["N", 0.004, 0.8598, 0.7675], ["N", 0.8893, 0.0867, 0.5807], ["Si", 0.1508, 0.5091, 0.8615], ["Si", 0.2019, 0.1487, 0.625], ["Si", 0.8598, 0.9152, 0.9308], ["N", 0.4164, 0.5782, 0.8373], ["Si", 0.9878, 0.7837, 0.5666], ["Si", 0.559, 0.707, 0.651], ["Si", 0.2691, 0.4998, 0.5615], ["N", 0.4617, 0.7752, 0.9495], ["N", 0.8836, 0.8373, 0.6156], ["Si", 0.1739, 0.649, 0.9363], ["N", 0.7946, 0.4935, 0.7813], ["N", 0.1018, 0.127, 0.9776], ["N", 0.516, 0.2227, 0.5289], ["N", 0.0879, 0.7001, 0.6033], ["N", 0.076, 0.5942, 0.8969], ["Si", 0.2146, 0.7635, 0.58], ["N", 0.5102, 0.7303, 0.5104], ["N", 0.5532, 0.4835, 0.4904], ["Si", 0.1318, 0.3639, 0.6353], ["N", 0.0718, 0.8493, 0.6885], ["N", 0.6645, 0.8154, 0.6593], ["N", 0.2752, 0.5427, 0.9519], ["Si", 0.363, 0.2175, 0.55], ["N", 0.1092, 0.163, 0.8822], ["Si", 0.6564, 0.139, 0.9301], ["Si", 0.2184, 0.8451, 0.6654], ["Si", 0.6072, 0.1302, 0.4969], ["Si", 0.4503, 0.8775, 0.503], ["Si", 0.6232, 0.6308, 0.4979], ["Si", 0.8287, 0.0852, 0.6902], ["Si", 0.0715, 0.005, 0.6855], ["Si", 0.9976, 0.7601, 0.7247], ["N", 0.0417, 0.6835, 0.9655], ["Si", 0.7609, 0.6088, 0.8162], ["N", 0.4259, 0.0644, 0.8165], ["N", 0.6415, 0.6968, 0.7837], ["N", 0.8035, 0.4517, 0.6992], ["N", 0.6553, 0.6175, 0.9659], ["Si", 0.1204, 0.1331, 0.4882], ["N", 0.3134, 0.8176, 0.8306], ["Si", 0.8718, 0.4619, 0.6501]]}, "structure_after_r2scan": {"lattice_angstrom": [[10.88, 0.0, 0.0], [0.0, 10.88, 0.0], [0.0, 0.0, 31.788]], "sites_fractional": [["Si", 0.0066, 0.9652, 0.4265], ["Si", 0.2492, 0.2797, 0.417], ["Si", 0.9563, 0.4579, 0.4385], ["Si", 0.2599, 0.7475, 0.4355], ["Si", 0.5365, 0.0407, 0.4275], ["Si", 0.7503, 0.2495, 0.4215], ["Si", 0.4761, 0.4537, 0.4407], ["Si", 0.7809, 0.7752, 0.4232], ["Si", 0.1063, 0.3964, 0.3818], ["Si", 0.3711, 0.1235, 0.3862], ["Si", 0.143, 0.8572, 0.3816], ["Si", 0.3867, 0.6177, 0.3942], ["Si", 0.6166, 0.3779, 0.3852], ["Si", 0.8891, 0.119, 0.3854], ["Si", 0.6281, 0.8835, 0.3849], ["Si", 0.876, 0.6094, 0.3867], ["Si", 0.0012, 0.2512, 0.3416], ["Si", 0.2512, 0.9992, 0.3418], ["Si", 0.9999, 0.7411, 0.3435], ["Si", 0.2527, 0.5099, 0.344], ["Si", 0.4971, 0.248, 0.3426], ["Si", 0.7561, 0.003, 0.3422], ["Si", 0.4997, 0.7496, 0.3455], ["Si", 0.745, 0.5002, 0.3424], ["Si", 0.125, 0.125, 0.2995], ["Si", 0.375, 0.375, 0.2995], ["Si", 0.125, 0.625, 0.2995], ["Si", 0.375, 0.875, 0.2995], ["Si", 0.625, 0.125, 0.2995], ["Si", 0.875, 0.375, 0.2995], ["Si", 0.625, 0.625, 0.2995], ["Si", 0.875, 0.875, 0.2995], ["Si", 0.0, 0.0, 0.2567], ["Si", 0.25, 0.25, 0.2567], ["Si", 0.0, 0.5, 0.2567], ["Si", 0.25, 0.75, 0.2567], ["Si", 0.5, 0.0, 0.2567], ["Si", 0.75, 0.25, 0.2567], ["Si", 0.5, 0.5, 0.2567], ["Si", 0.75, 0.75, 0.2567], ["Si", 0.125, 0.375, 0.2139], ["Si", 0.375, 0.125, 0.2139], ["Si", 0.125, 0.875, 0.2139], ["Si", 0.375, 0.625, 0.2139], ["Si", 0.625, 0.375, 0.2139], ["Si", 0.875, 0.125, 0.2139], ["Si", 0.625, 0.875, 0.2139], ["Si", 0.875, 0.625, 0.2139], ["Si", 0.0, 0.25, 0.1711], ["Si", 0.25, 0.0, 0.1711], ["Si", 0.0, 0.75, 0.1711], ["Si", 0.25, 0.5, 0.1711], ["Si", 0.5, 0.25, 0.1711], ["Si", 0.75, 0.0, 0.1711], ["Si", 0.5, 0.75, 0.1711], ["Si", 0.75, 0.5, 0.1711], ["Si", 0.125, 0.125, 0.1283], ["Si", 0.375, 0.375, 0.1283], ["Si", 0.125, 0.625, 0.1283], ["Si", 0.375, 0.875, 0.1283], ["Si", 0.625, 0.125, 0.1283], ["Si", 0.875, 0.375, 0.1283], ["Si", 0.625, 0.625, 0.1283], ["Si", 0.875, 0.875, 0.1283], ["Si", 0.9995, 0.0005, 0.0858], ["Si", 0.2453, 0.2569, 0.0874], ["Si", 0.0001, 0.5024, 0.0845], ["Si", 0.2583, 0.7465, 0.0833], ["Si", 0.4957, 0.9976, 0.083], ["Si", 0.7473, 0.2523, 0.0852], ["Si", 0.5047, 0.4928, 0.0869], ["Si", 0.745, 0.751, 0.0858], ["Si", 0.1324, 0.3835, 0.0414], ["Si", 0.3596, 0.129, 0.0453], ["Si", 0.1273, 0.8756, 0.0434], ["Si", 0.3993, 0.6218, 0.0422], ["Si", 0.6187, 0.3692, 0.0405], ["Si", 0.8726, 0.1294, 0.0434], ["Si", 0.6197, 0.8654, 0.0391], ["Si", 0.8657, 0.6227, 0.0438], ["Si", 0.0158, 0.2399, 0.0014], ["Si", 0.2147, 0.031, 0.0008], ["Si", 0.9771, 0.7707, 0.0056], ["Si", 0.2945, 0.4762, 0.9984], ["Si", 0.4759, 0.2495, 0.9991], ["Si", 0.768, 0.9796, 0.001], ["Si", 0.5385, 0.7062, 0.9879], ["Si", 0.7384, 0.5015, 0.9984], ["Si", 0.6824, 0.5748, 0.5849], ["N", 0.6805, 0.1015, 0.8004], ["N", 0.9109, 0.3334, 0.5429], ["N", 0.3132, 0.986, 0.9632], ["Si", 0.2356, 0.2466, 0.8717], ["N", 0.9653, 0.6606, 0.5276], ["N", 0.348, 0.2118, 0.9067], ["N", 0.3443, 0.3685, 0.4509], ["Si", 0.828, 0.7271, 0.5133], ["Si", 0.3027, 0.1144, 0.7922], ["N", 0.7319, 0.0428, 0.652], ["N", 0.3282, 0.123, 0.7362], ["Si", 0.4033, 0.006, 0.7053], ["Si", 0.7285, 0.6329, 0.9152], ["Si", 0.3853, 0.9676, 0.6034], ["Si", 0.5294, 0.3825, 0.5339], ["Si", 0.0643, 0.582, 0.4942], ["N", 0.6244, 0.3796, 0.8309], ["N", 0.3311, 0.8629, 0.7066], ["Si", 0.1406, 0.5906, 0.6385], ["N", 0.8001, 0.8821, 0.8149], ["Si", 0.6088, 0.9609, 0.6691], ["N", 0.442, 0.8907, 0.5584], ["Si", 0.0384, 0.582, 0.8001], ["N", 0.6343, 0.422, 0.5733], ["N", 0.7266, 0.2836, 0.9202], ["N", 0.264, 0.255, 0.8179], ["N", 0.3815, 0.6557, 0.7594], ["N", 0.3806, 0.3603, 0.9755], ["Si", 0.1988, 0.2073, 0.717], ["N", 0.9575, 0.0697, 0.8111], ["N", 0.2962, 0.842, 0.6168], ["Si", 0.6793, 0.3415, 0.6167], ["Si", 0.1595, 0.3395, 0.7919], ["N", 0.2448, 0.4005, 0.8881], ["N", 0.5616, 0.014, 0.72], ["Si", 0.9443, 0.8157, 0.8164], ["N", 0.4011, 0.9631, 0.8955], ["N", 0.845, 0.521, 0.9187], ["N", 0.0167, 0.6039, 0.7475], ["N", 0.7224, 0.6336, 0.5393], ["N", 0.1354, 0.2584, 0.4547], ["N", 0.6251, 0.1684, 0.4426], ["N", 0.5273, 0.997, 0.4809], ["Si", 0.5749, 0.0642, 0.8356], ["Si", 0.1646, 0.8532, 0.4939], ["N", 0.0847, 0.2402, 0.6041], ["Si", 0.6207, 0.3044, 0.8792], ["N", 0.8021, 0.0508, 0.7396], ["N", 0.218, 0.2574, 0.6659], ["Si", 0.9479, 0.6403, 0.9213], ["N", 0.1481, 0.3313, 0.7423], ["N", 0.3295, 0.1169, 0.5914], ["Si", 0.6607, 0.8141, 0.8145], ["N", 0.5819, 0.4732, 0.7434], ["Si", 0.4108, 0.9251, 0.8446], ["Si", 0.2312, 0.3447, 0.4912], ["Si", 0.0466, 0.031, 0.8562], ["N", 0.7348, 0.0095, 0.9473], ["N", 0.198, 0.016, 0.6548], ["Si", 0.1844, 0.7848, 0.8582], ["Si", 0.3504, 0.8586, 0.9323], ["Si", 0.3364, 0.6656, 0.8105], ["N", 0.1761, 0.6409, 0.8272], ["N", 0.8888, 0.8753, 0.4352], ["N", 0.1748, 0.477, 0.516], ["N", 0.6013, 0.1459, 0.8793], ["Si", 0.9351, 0.2448, 0.5851], ["N", 0.6723, 0.6106, 0.863], ["N", 0.0293, 0.476, 0.6524], ["Si", 0.6539, 0.3851, 0.7038], ["N", 0.8347, 0.3227, 0.6227], ["Si", 0.0261, 0.1437, 0.9289], ["N", 0.975, 0.1257, 0.5031], ["N", 0.9538, 0.0165, 0.906], ["N", 0.1308, 0.8526, 0.5462], ["Si", 0.6527, 0.1159, 0.7477], ["Si", 0.868, 0.5544, 0.7317], ["N", 0.8868, 0.8851, 0.9848], ["Si", 0.3993, 0.0836, 0.9305], ["N", 0.9137, 0.6616, 0.8226], ["N", 0.3174, 0.8476, 0.4753], ["Si", 0.457, 0.7273, 0.5612], ["N", 0.8346, 0.7568, 0.9123], ["N", 0.593, 0.3515, 0.6577], ["N", 0.5128, 0.4101, 0.898], ["N", 0.0514, 0.8643, 0.8524], ["N", 0.8504, 0.3342, 0.4549], ["N", 0.2292, 0.7792, 0.9104], ["N", 0.8713, 0.8715, 0.5317], ["N", 0.0766, 0.4386, 0.8215], ["N", 0.9525, 0.0566, 0.6605], ["Si", 0.5403, 0.5075, 0.856], ["N", 0.2323, 0.6698, 0.6746], ["Si", 0.8703, 0.0301, 0.5295], ["Si", 0.8314, 0.3785, 0.9444], ["Si", 0.6701, 0.3892, 0.7796], ["N", 0.1367, 0.7076, 0.4686], ["N", 0.4976, 0.6589, 0.6948], ["Si", 0.0676, 0.0094, 0.7748], ["N", 0.0846, 0.0878, 0.729], ["N", 0.7564, 0.1292, 0.5105], ["N", 0.5254, 0.1469, 0.9603], ["N", 0.3765, 0.382, 0.5505], ["N", 0.1177, 0.9846, 0.4663], ["N", 0.8681, 0.6988, 0.7007], ["Si", 0.3744, 0.366, 0.9198], ["Si", 0.535, 0.6194, 0.7482], ["N", 0.3175, 0.6527, 0.5604], ["N", 0.7849, 0.5898, 0.6268], ["N", 0.6679, 0.2701, 0.7421], ["N", 0.1831, 0.0268, 0.8089], ["Si", 0.3477, 0.7052, 0.7093], ["N", 0.2197, 0.475, 0.6111], ["Si", 0.8635, 0.9917, 0.6205], ["N", 0.5486, 0.6596, 0.6003], ["N", 0.2439, 0.2012, 0.5169], ["Si", 0.8131, 0.7383, 0.6505], ["N", 0.4667, 0.9916, 0.6501], ["N", 0.5675, 0.901, 0.8405], ["Si", 0.8721, 0.2493, 0.5021], ["N", 0.7375, 0.7012, 0.468], ["N", 0.9561, 0.2798, 0.9519], ["Si", 0.8179, 0.0294, 0.7945], ["N", 0.0079, 0.8553, 0.7678], ["N", 0.8899, 0.0856, 0.5802], ["Si", 0.1571, 0.506, 0.8636], ["Si", 0.2054, 0.1469, 0.626], ["Si", 0.8583, 0.9114, 0.9312], ["N", 0.4198, 0.5696, 0.8367], ["Si", 0.9896, 0.7817, 0.5669], ["Si", 0.5621, 0.703, 0.6508], ["Si", 0.2707, 0.4991, 0.5612], ["N", 0.4598, 0.7686, 0.9505], ["N", 0.8862, 0.8352, 0.6144], ["Si", 0.1669, 0.6586, 0.9379], ["N", 0.8006, 0.4887, 0.7804], ["N", 0.1027, 0.1237, 0.9778], ["N", 0.5173, 0.2212, 0.528], ["N", 0.0908, 0.6974, 0.6028], ["N", 0.0783, 0.5894, 0.8984], ["Si", 0.2171, 0.7623, 0.58], ["N", 0.5129, 0.7306, 0.5099], ["N", 0.5545, 0.4819, 0.4893], ["Si", 0.1347, 0.3615, 0.6355], ["N", 0.0765, 0.8452, 0.6886], ["N", 0.6673, 0.8118, 0.6588], ["N", 0.2685, 0.5693, 0.9594], ["Si", 0.3649, 0.2155, 0.5499], ["N", 0.1085, 0.1604, 0.8826], ["Si", 0.6591, 0.1372, 0.9302], ["Si", 0.223, 0.8416, 0.6656], ["Si", 0.6081, 0.1288, 0.4962], ["Si", 0.4513, 0.8766, 0.503], ["Si", 0.6242, 0.6295, 0.4972], ["Si", 0.8329, 0.0737, 0.6906], ["Si", 0.0749, 0.0009, 0.6857], ["Si", 0.0016, 0.7564, 0.725], ["N", 0.0323, 0.6916, 0.9637], ["Si", 0.7657, 0.6024, 0.816], ["N", 0.4289, 0.0611, 0.8167], ["N", 0.647, 0.6901, 0.7834], ["N", 0.8064, 0.4487, 0.698], ["N", 0.6556, 0.6122, 0.9657], ["Si", 0.1231, 0.1326, 0.488], ["N", 0.3175, 0.8129, 0.8299], ["Si", 0.8731, 0.4601, 0.6491]]}, "definitions": "The barrier for holes is the channel's valence edge less the insulator's, and that for electrons is the insulator's conduction edge less the channel's. By our own rule, the glass's valence edge passes over one filled level for every 20 anions, which in oxides usually puts it 0.2 to 0.7 eV under the highest, and with nitrogen can put it further. Its conduction edge passes over up to as many empty levels that are spread over fewer than ten atoms.", "notes_on_the_results": {"why_null": "Most of this design's stacks have no gap, so charge can cross their interfaces and pin the line-up. The mean barriers are left null, as are those of each stack with no gap."}, "run_times": ["r²SCAN and HSE06 on the channel's crystal in our DFT code (8 atoms): 26 s on 16 vCPUs (Intel Xeon).", "melt, quench and vibrations of the glass with PET-MAD, 6 runs (133 atoms): 1,193 to 2,616 s each on 4 vCPUs (AMD EPYC, Intel Xeon).", "r²SCAN relaxation of the glass in our DFT code, 4 runs (133 atoms): 79 to 290 s each on 16 vCPUs (AMD EPYC, Intel Xeon).", "levels of the glass in our DFT code, once with HSE06 and twice with dielectric-dependent PBE0, 4 runs (133 atoms): 159 to 554 s each on 16 vCPUs (AMD EPYC).", "r²SCAN relaxation of the glass in our DFT code, with no result, 2 runs: 426 to 489 s each on 16 vCPUs (AMD EPYC, Intel Xeon).", "melt and quench of the insulator on the channel with PET-MAD, 10 runs (255 atoms): 858 to 1,888 s each on 16 vCPUs (AMD EPYC, Intel Xeon).", "r²SCAN relaxation of the stack in our DFT code, 10 runs (255 atoms): 91 to 230 s each on 16 vCPUs (AMD EPYC, Intel Xeon)."]}